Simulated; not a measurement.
{"material": "amorphous SiO₂/largely crystalline HfO₂ with an oxide layer of 75% Ta and 25% Be", "family": "dipole layers between amorphous silica and largely crystalline hafnia", "design": {"dopant": "Ta", "codopant": "Be", "share": 25}, "added_cations_1e14_per_cm2": {"Be": 1.81, "Ta": 5.44}, "method": "Learned potentials made this structure. NEP89 quenched the two films, and PET-MAD relaxed them, and then, with every mass set to 25 u, melted the middle of the stack at 5000 K, held it at 3200 K for 4.5 ps, cooled it to 1400 K in 9 ps and then to 100 K, and relaxed it. r²SCAN at 500 eV (PAW, Γ point, dipole correction) then relaxed it for up to 12 steps, towards 0.12 eV/Å. Atoms tagged 0 stayed where the potentials put them, and those tagged 2 moved as one body. The undoped stacks' and crystalline oxides' values were calculated beforehand in the DFT code, with the same PAW files. A threshold shift is the vacuum step of a blank, which is the same stack with a layer of HfO₂, less this stack's.", "check_against_measurements": "This method missed its check: for six elements, differences between mean shifts were 0.32 V off, where 0.25 was allowed and predicting no change gives 0.44. That supports a large change's direction, and not its size. The other quantities are unchecked. No measured shift was compared for Be.", "limits": "There is no silicon channel, gate metal or fixed charge, and the layer was put at the interface by hand. The potentials have no explicit long-range electrostatics. PET-MAD's energies favour large dipoles more than r²SCAN's do, so it probably exaggerates differences between layers. The slab's free faces can set its gap. The melt's height is fixed by an assumed volume for each oxide, which the added thickness mostly repeats.", "note": "This is one small glass. Its step scatters from glass to glass by 0.6 to 1.2 V, depending on the layer, so only the mean of many is a prediction. A state's shares are as the DFT code divides it among the atoms, and another division would give other shares.", "zero_of_the_shifts": "The blank only adds HfO₂ to HfO₂, which should shift nothing, yet its vacuum step lies 0.26 ± 0.05 V from that of the stack with no layer, for an unknown cause. So the zero of these shifts is unsure by about that much, and those from the blank were mostly more negative than the measured ones. This layer's mean shift is negative from the blank and positive from the stack with no layer, so the calculation doesn't show which way it moves a threshold.", "threshold_shift_of_all_cells_V": {"mean": -0.051, "standard_error": 0.069, "cells": 128, "mean_from_the_stack_with_no_layer": 0.214}, "r2SCAN": {"vacuum_step_hafnia_less_silica_eV": -1.061, "slab_gap_eV": 3.52, "highest_filled_state_shares": {"O": 0.94, "Si": 0.0, "Hf": 0.06, "Ta": 0.01, "Be": 0.0}, "lowest_empty_state_shares": {"O": 0.36, "Si": 0.0, "Hf": 0.07, "Ta": 0.57, "Be": 0.0}, "threshold_shift_V": -0.03, "largest_force_left_eV_per_angstrom": 0.02, "dopants": {"Be": {"effective_coordination_number": 3.26, "oxygen_bond_angstrom": 1.583, "share_of_its_oxygens_on_Si": 0.57, "share_of_its_oxygens_on_Hf": 0.14}, "Ta": {"effective_coordination_number": 4.83, "oxygen_bond_angstrom": 1.932, "share_of_its_oxygens_on_Si": 0.08, "share_of_its_oxygens_on_Hf": 0.68}}, "Si_O_Si_bridges": 45, "oxygens_on_one_Si": 6, "O_O_bonds": 0}, "structure_from_the_learned_potentials": {"cell_angstrom": [10.5, 10.5, 29.0], "elements": "O O O Si O O Si Si O O O O O O Si O O Si Si O O O Si O O Si Si Si Si O O O Si Si O O O O O O O O O Si O Si O O O O O O Si Si Si O Si O Si O Si O O Si O Si Si O O O O O O O Hf Hf O O O Hf O O O Hf O Hf Hf O O O O Hf O Hf O O Hf O Hf O Hf O O Hf O Hf O O O O O O Hf O O O O Hf Hf Hf O O O O O Hf O Hf O O O Hf Hf Hf O O Hf O Hf O O O O O O Ta Ta Be O O Be O Ta O O O O Ta O O Ta O Ta O O O O O O", "tags": "0101010001001100011110011111000000101000011100110011001110000000111100112121111221111222211111112111122221221222211122112221111212112112212211211111111111111111111111111", "positions_angstrom": [[1.491, 1.993, 8.659], [2.142, 4.19, 10.017], [9.067, 2.102, 5.153], [4.843, 7.799, 11.925], [9.126, 8.83, 7.311], [3.261, 8.085, 12.355], [10.117, 4.784, 8.035], [3.852, 3.66, 6.322], [1.049, 8.034, 7.378], [4.854, 8.309, 10.332], [8.272, 7.332, 5.311], [5.706, 0.946, 7.88], [7.026, 2.286, 9.483], [0.54, 10.039, 8.903], [5.2, 6.271, 6.937], [8.322, 10.027, 5.116], [3.523, 3.583, 7.882], [0.711, 0.959, 9.635], [1.731, 4.274, 11.586], [0.2, 3.795, 11.863], [8.208, 8.078, 11.856], [2.605, 4.09, 5.41], [10.39, 8.672, 8.314], [1.619, 0.842, 11.035], [9.663, 6.091, 11.644], [7.065, 2.74, 11.04], [8.725, 0.531, 10.91], [9.526, 4.605, 11.105], [1.323, 4.971, 5.784], [8.034, 4.657, 5.507], [4.728, 7.453, 5.931], [4.507, 6.543, 8.384], [7.152, 0.854, 8.631], [3.943, 8.838, 6.227], [2.458, 7.48, 9.915], [4.949, 4.838, 6.232], [9.984, 4.671, 9.578], [9.481, 3.463, 7.331], [6.614, 1.457, 5.434], [8.233, 0.871, 7.412], [0.058, 4.29, 5.045], [7.733, 10.328, 9.764], [2.025, 1.332, 15.665], [3.849, 7.854, 9.095], [1.112, 4.947, 7.413], [1.286, 8.006, 5.765], [9.747, 1.504, 10.041], [3.666, 2.08, 10.134], [4.82, 10.1, 5.8], [6.773, 6.34, 7.198], [8.031, 4.064, 11.245], [9.836, 7.839, 9.605], [9.26, 3.594, 5.714], [5.319, 1.043, 6.29], [2.728, 2.977, 9.112], [3.588, 0.876, 12.751], [2.929, 1.728, 11.537], [9.29, 6.03, 7.396], [9.034, 8.709, 5.686], [0.013, 8.662, 5.037], [8.076, 6.075, 6.314], [2.578, 8.879, 5.377], [1.52, 6.485, 5.288], [8.101, 0.973, 5.79], [7.828, 8.442, 14.641], [2.096, 7.34, 11.507], [9.565, 7.632, 11.195], [0.645, 8.118, 11.816], [3.565, 8.89, 7.806], [4.25, 2.17, 5.894], [4.142, 7.605, 18.337], [7.78, 1.487, 11.818], [6.858, 5.382, 23.257], [6.741, 3.683, 19.876], [4.146, 5.619, 23.357], [4.719, 9.011, 19.77], [8.917, 3.194, 16.447], [1.839, 9.444, 17.837], [0.97, 3.788, 14.984], [4.263, 1.716, 23.396], [8.17, 0.267, 23.399], [1.161, 6.518, 17.99], [2.599, 3.124, 12.321], [8.453, 7.495, 19.622], [5.733, 3.252, 11.766], [6.928, 7.309, 22.57], [1.364, 3.575, 21.787], [5.225, 7.332, 23.79], [10.444, 3.499, 23.376], [6.844, 5.208, 16.592], [6.13, 0.049, 19.862], [5.913, 6.834, 17.687], [0.44, 1.438, 17.734], [5.913, 0.97, 18.042], [8.339, 1.243, 21.038], [4.238, 10.298, 18.304], [9.521, 9.089, 23.192], [3.381, 9.547, 21.202], [3.06, 5.927, 18.793], [4.11, 9.725, 15.025], [9.643, 1.269, 19.476], [7.987, 8.067, 23.963], [8.273, 6.192, 21.425], [9.136, 5.118, 22.95], [5.654, 1.965, 21.963], [2.541, 0.901, 18.081], [2.677, 2.125, 22.314], [4.857, 5.406, 21.542], [6.375, 10.024, 16.793], [2.292, 5.031, 22.793], [2.941, 0.008, 23.556], [8.446, 9.022, 21.481], [6.348, 3.887, 21.808], [0.437, 10.139, 20.104], [4.944, 5.113, 18.317], [2.34, 7.364, 20.172], [10.22, 6.778, 23.436], [4.136, 8.946, 23.026], [1.084, 5.415, 16.142], [4.774, 3.974, 16.582], [4.594, 3.666, 23.871], [5.454, 0.026, 23.516], [7.981, 3.306, 22.855], [9.601, 8.731, 18.522], [10.411, 7.055, 20.208], [7.826, 3.706, 18.242], [9.795, 6.267, 15.547], [9.348, 1.811, 22.733], [6.423, 7.68, 19.481], [0.169, 0.361, 23.343], [7.933, 1.515, 18.393], [5.944, 4.722, 13.125], [6.79, 0.126, 21.89], [0.043, 5.096, 19.269], [9.543, 3.289, 19.33], [2.84, 7.359, 23.252], [1.65, 0.229, 21.823], [0.531, 4.093, 17.432], [1.256, 6.836, 22.045], [5.761, 8.78, 21.623], [0.26, 1.909, 21.23], [10.453, 4.983, 21.37], [0.798, 8.805, 22.159], [6.742, 0.617, 14.523], [4.124, 2.25, 17.504], [2.74, 0.235, 14.319], [0.866, 8.556, 19.136], [0.442, 9.627, 12.406], [3.029, 5.191, 16.725], [7.833, 7.49, 17.284], [7.373, 7.774, 13.093], [7.275, 6.195, 13.779], [0.195, 2.457, 16.083], [5.688, 7.568, 15.817], [9.694, 10.124, 11.771], [6.468, 2.597, 16.66], [5.843, 8.535, 13.01], [7.984, 6.684, 15.572], [1.972, 5.81, 12.036], [8.631, 5.599, 18.751], [7.757, 2.106, 15.122], [5.118, 6.213, 12.048], [6.074, 9.321, 15.061], [1.293, 9.877, 13.663], [4.799, 4.246, 14.639], [1.988, 4.523, 19.906], [2.384, 1.218, 19.909], [7.448, 3.431, 13.978], [9.578, 1.428, 14.912]]}, "structure_after_r2SCAN": {"cell_angstrom": [10.5, 10.5, 29.0], "elements": "O O O Si O O Si Si O O O O O O Si O O Si Si O O O Si O O Si Si Si Si O O O Si Si O O O O O O O O O Si O Si O O O O O O Si Si Si O Si O Si O Si O O Si O Si Si O O O O O O O Hf Hf O O O Hf O O O Hf O Hf Hf O O O O Hf O Hf O O Hf O Hf O Hf O O Hf O Hf O O O O O O Hf O O O O Hf Hf Hf O O O O O Hf O Hf O O O Hf Hf Hf O O Hf O Hf O O O O O O Ta Ta Be O O Be O Ta O O O O Ta O O Ta O Ta O O O O O O", "tags": "0101010001001100011110011111000000101000011100110011001110000000111100112121111221111222211111112111122221221222211122112221111212112112212211211111111111111111111111111", "positions_angstrom": [[1.491, 1.993, 8.659], [2.155, 4.182, 10.022], [9.067, 2.102, 5.153], [4.823, 7.852, 11.823], [9.126, 8.83, 7.311], [3.247, 8.09, 12.32], [10.117, 4.784, 8.035], [3.852, 3.66, 6.322], [1.049, 8.034, 7.378], [4.81, 8.409, 10.262], [8.272, 7.332, 5.311], [5.706, 0.946, 7.88], [7.056, 2.308, 9.42], [0.525, 10.032, 8.918], [5.2, 6.271, 6.937], [8.322, 10.027, 5.116], [3.523, 3.583, 7.882], [0.707, 0.961, 9.632], [1.736, 4.25, 11.589], [0.2, 3.773, 11.845], [8.192, 8.095, 11.676], [2.605, 4.09, 5.41], [10.39, 8.672, 8.314], [1.623, 0.85, 11.01], [9.667, 6.078, 11.66], [7.064, 2.769, 10.965], [8.724, 0.545, 10.916], [9.536, 4.6, 11.093], [1.323, 4.971, 5.784], [8.034, 4.657, 5.507], [4.728, 7.453, 5.931], [4.507, 6.543, 8.384], [7.152, 0.854, 8.631], [3.943, 8.838, 6.227], [2.451, 7.446, 9.896], [4.949, 4.838, 6.232], [10.021, 4.693, 9.579], [9.481, 3.463, 7.331], [6.614, 1.457, 5.434], [8.233, 0.871, 7.412], [0.058, 4.29, 5.045], [7.725, 10.341, 9.774], [2.104, 1.453, 15.403], [3.829, 7.854, 9.07], [1.112, 4.947, 7.413], [1.286, 8.006, 5.765], [9.745, 1.506, 10.035], [3.682, 2.065, 10.089], [4.82, 10.1, 5.8], [6.773, 6.34, 7.198], [8.024, 4.096, 11.163], [9.884, 7.773, 9.561], [9.26, 3.594, 5.714], [5.319, 1.043, 6.29], [2.728, 2.974, 9.104], [3.637, 0.814, 12.641], [2.949, 1.712, 11.487], [9.29, 6.03, 7.396], [9.034, 8.709, 5.686], [0.013, 8.662, 5.037], [8.076, 6.075, 6.314], [2.578, 8.879, 5.377], [1.52, 6.485, 5.288], [8.101, 0.973, 5.79], [7.872, 8.511, 14.413], [2.086, 7.325, 11.482], [9.574, 7.592, 11.134], [0.628, 8.108, 11.778], [3.565, 8.89, 7.806], [4.25, 2.17, 5.894], [4.208, 7.682, 18.04], [7.771, 1.537, 11.778], [6.897, 5.476, 22.934], [6.771, 3.727, 19.554], [4.184, 5.713, 23.034], [4.753, 9.101, 19.462], [8.967, 3.277, 16.159], [1.887, 9.553, 17.493], [1.047, 3.897, 14.683], [4.301, 1.81, 23.074], [8.208, 0.361, 23.076], [1.213, 6.617, 17.676], [2.613, 3.09, 12.298], [8.514, 7.616, 19.302], [5.706, 3.288, 11.62], [6.966, 7.403, 22.248], [1.402, 3.669, 21.465], [5.263, 7.426, 23.467], [10.482, 3.593, 23.054], [6.909, 5.274, 16.339], [6.162, 0.15, 19.57], [5.977, 6.888, 17.455], [0.503, 1.552, 17.432], [5.962, 1.072, 17.782], [8.39, 1.329, 20.716], [4.278, 10.401, 18.018], [9.559, 9.184, 22.87], [3.417, 9.646, 20.881], [3.101, 6.016, 18.497], [4.168, 9.737, 14.922], [9.705, 1.36, 19.161], [8.025, 8.161, 23.641], [8.312, 6.286, 21.103], [9.175, 5.213, 22.628], [5.692, 2.06, 21.641], [2.597, 1.016, 17.785], [2.715, 2.22, 21.992], [4.895, 5.5, 21.22], [6.445, 10.056, 16.609], [2.33, 5.126, 22.471], [2.979, 0.102, 23.234], [8.484, 9.117, 21.159], [6.386, 3.982, 21.486], [0.496, 10.226, 19.779], [4.976, 5.187, 18.058], [2.391, 7.471, 19.856], [10.258, 6.873, 23.114], [4.174, 9.04, 22.704], [1.163, 5.522, 15.822], [4.813, 4.054, 16.338], [4.632, 3.76, 23.549], [5.492, 0.121, 23.194], [8.02, 3.4, 22.532], [9.663, 8.85, 18.187], [10.459, 7.16, 19.874], [7.888, 3.79, 17.947], [9.842, 6.345, 15.273], [9.386, 1.905, 22.411], [6.484, 7.78, 19.208], [0.207, 0.455, 23.021], [7.999, 1.573, 18.073], [5.956, 4.796, 12.927], [6.828, 0.22, 21.568], [0.08, 5.197, 18.948], [9.607, 3.376, 19.01], [2.878, 7.453, 22.93], [1.688, 0.324, 21.5], [0.57, 4.206, 17.104], [1.294, 6.931, 21.722], [5.799, 8.874, 21.301], [0.304, 2.002, 20.912], [10.485, 5.076, 21.045], [0.836, 8.9, 21.837], [6.762, 0.679, 14.329], [4.173, 2.35, 17.244], [2.768, 0.19, 14.198], [0.926, 8.656, 18.793], [0.382, 9.581, 12.448], [3.083, 5.269, 16.454], [7.899, 7.566, 17.037], [7.362, 7.831, 12.926], [7.281, 6.266, 13.562], [0.256, 2.572, 15.79], [5.77, 7.597, 15.583], [9.672, 10.168, 11.824], [6.515, 2.683, 16.389], [5.846, 8.596, 12.855], [8.031, 6.746, 15.336], [1.962, 5.799, 12.034], [8.666, 5.682, 18.47], [7.804, 2.181, 14.869], [5.094, 6.269, 11.86], [6.127, 9.389, 14.884], [1.287, 9.8, 13.658], [4.794, 4.341, 14.401], [2.019, 4.632, 19.596], [2.427, 1.331, 19.604], [7.469, 3.528, 13.76], [9.634, 1.54, 14.621]]}, "run_times": ["melt and quench of 2 cells with the learned potential PET-MAD, 64 runs (169 atoms): 2,091 to 5,476 s each on 4 vCPUs (AMD EPYC, Intel Xeon).", "r²SCAN relaxation, 128 runs (169 atoms): 141 to 1,250 s each on 16 vCPUs (AMD EPYC, Intel Xeon).", "HSE06 single point, 4 runs (169 atoms): 439 to 1,078 s each on 16 vCPUs (AMD EPYC, Intel Xeon)."]}